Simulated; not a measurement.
{"formula": "CsBiSnI6", "space_group": "P312", "property": "spin–orbit splittings at the band edges", "method": {"name": "r²SCAN with spin–orbit coupling", "program": "dft", "known_error": "In our tests on 11 semiconductors with no atom heavier than tellurium, r²SCAN's split-off energies were typically 5% under the measured ones (in Carrier and Wei, arXiv:cond-mat/0403409), while its gaps are usually too narrow, and its spin splittings have had only one test against measurement (Sakano et al., arXiv:1205.3005)."}, "notes": ["The bands, and so the gap, were made self-consistent with spin–orbit coupling, with no atom moved.", "Coordinates of k are in the reciprocal axes of the conventional cell.", "The remaining notes are on the crystal's structure and ground state.", "Without spin–orbit coupling, the gap in r²SCAN+rVV10 of a compound of Pb, Bi or Po can be far wider than the real one, as it is in PbTe and Bi₂Te₃.", "With spin–orbit coupling a gap in r²SCAN+rVV10 is usually too narrow, so it needn't be nearer the real one than the gap without."], "values": {"r²SCAN_gap_without_the_coupling_eV": 2.37, "r²SCAN_gap_with_the_coupling_eV": 1.43, "valence_top_at": "near k = (0.67, −0.33, 0.33)", "conduction_bottom_at": "near k = (0, 0, 0.42)", "valence_spin_splitting_meV": 87, "conduction_spin_splitting_meV": 58, "conduction_spin_splitting_coefficient_α_eV_Å": 0.46}, "structure": {"cell": {"a": 8.085, "c": 7.937}, "sites": [["Cs", "1a", 0, 0, 0], ["Bi", "1d", "1/3", "2/3", 0.5], ["Sn", "1f", "2/3", "1/3", 0.5], ["I", "6l", 0.0077, 0.3875, 0.265]], "relaxed_in": "r²SCAN+rVV10", "starting_structure": "a calculated one from the Alexandria database"}, "ground_state": {"method": "r²SCAN+rVV10", "program": "dft", "energy_above_hull_meV_per_atom": 58, "magnetic_order": "none"}, "notes_on_the_results": {"notes": ["Without the coupling, neither edge is a threefold level that lies clear of the other bands, so no split-off energy is given.", "Spins at the valence edge: the band's two branches lie 87 meV apart, with their spins along [0 0 1]. The edge is a valley away from the k-points at which time reversal makes them meet, so it has no linear coefficient. Of such points the band comes nearest to the edge at L, 102 meV lower, near which its branches part by 2αk, with α of 0.49 eV Å roughly along [0 2 −1], 0.33 along [2 1 0], and 0.05 at right angles to both.", "Spins at the conduction edge: the band's two branches lie 58 meV apart. The edge lies 0.066 Å⁻¹ from A, where time reversal makes them meet, and 16 meV lower than the band there. Near A they part by 2αk, with a linear coefficient α of 0.46 eV Å along [0 0 1] and 0.32 across it. The spins point towards the point or away from it, in a radial pattern. Their component along any one axis makes up at most 40% of their squared length, with each direction of k weighted by its splitting squared. Rashba's pattern makes up 0% of the spins' squared length, with the same weights."]}, "run_times": {"this_property": ["r²SCAN single point, 2 runs (9 atoms): 16 s (3×3×3 k-mesh) and 33 s (96 k-points) on 4 vCPUs (Intel Xeon).", "r²SCAN single point with band energies, 3 runs (9 atoms, 3×3×3 k-mesh): from 57 s to 67 s (both of those: bands at 39 k-points) on 4 vCPUs (Intel Xeon), summing to 3.1 min.", "r²SCAN+SOC single point with band energies (9 atoms, 3×3×3 k-mesh, with a search for the band edges over many further k-points): 46 s on 16 vCPUs (Intel Xeon).", "Together these used 28 vCPU-minutes."]}}